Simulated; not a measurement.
{"formula": "ScPd2", "space_group": "Pnma", "property": "Bader charges", "method": {"name": "r²SCAN, with Bader's analysis of the density", "program": "our DFT code", "known_error": "In our tests on over 100 crystals, our DFT code's and VASP's mean charges of an element differed by 0.01 e in the median, and by about 0.3 e at most, in perchlorates, where our DFT code's match a calculation with all the electrons."}, "notes": ["Sites are numbered by element in the order of the structure's list, and are given only where an element's atoms differ by 0.05 e or more.", "A Bader charge is not an oxidation state: in a salt it's usually smaller, and in an alloy it also counts how the atoms share the space.", "Our own script averages the atoms' charges, and gives any maximum of the density on a bond between two like atoms of a non-metal or metalloid to those atoms.", "Electrons between the atoms, as in an electride, count as an atom's unless the density has a maximum there."], "structure": {"cell": {"a": 5.571, "b": 4.131, "c": 8.535}, "sites": [["Sc", "4c", 0.1642, 0.25, 0.109], ["Pd", "4c", 0.0912, 0.25, 0.766], ["Pd", "4c", 0.1511, 0.25, 0.4298]], "relaxed_in": "r²SCAN", "starting_structure": "a calculated one from the Alexandria database"}, "values": {"mean_charges_e": {"Sc": 1.63, "Pd": -0.81}, "charges_of_unlike_sites_e": {"Pd1": -0.78, "Pd2": -0.85}, "mean_basin_volumes_Å3": {"Sc": 10.1, "Pd": 19.5}}, "ground_state": {"method": "r²SCAN", "program": "our DFT code", "energy_above_hull_meV_per_atom": 1, "magnetic_order": "none"}, "run_times": {"this_property": ["Our DFT code, r²SCAN single point with Bader charges (12 atoms, 480 k-points): 13 s on 16 vCPUs (AMD EPYC)."]}}